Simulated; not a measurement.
{"formula": "EuZn2P2", "space_group": "P-3m1", "property": "relaxed structure and ground state", "method": {"name": "B3LYP", "program": "our DFT code", "in_general": "The crystal is relaxed with density functional theory in our DFT code, a plane-wave PAW code, using B3LYP, a hybrid functional that was fitted to molecules, with a fifth of exact exchange, with spin. DFT starts from a learned potential's guess (PET-MAD or PET-OMat) where that lies near the starting structure, and from the starting structure too where the guess goes far. A few collinear magnetic orders are tried wherever a moment survives, and the relaxation keeps the starting symmetry unless such an order lowers it. All this is at 0 K, for perfectly ordered crystals, without zero-point energy, spin–orbit coupling, a Hubbard U or long-range dispersion forces. Here r²SCAN relaxes each crystal first and searches its magnetic orders. B3LYP then relaxes it again on a coarser k-mesh, and its energy is corrected to the usual mesh by the change that r²SCAN shows between the two. In HSE06, where we tested it, that leaves an error of about 2 meV per atom in an insulator, and up to 20 in a metal. Where both functionals give a crystal no moments and a gap of over 0.15 eV, and r²SCAN shows that the coarser mesh displaces its structure, that is corrected in the same way.", "caveats": ["With divalent europium a hybrid's gap can depend on the code. In HSE06, on the same structures of 18 such crystals, VASP's gap was 6 to about 75% narrower than that of our DFT code, with a median of 13%. The difference was mostly about 0.2 eV, so it matters most in narrow gaps. Our DFT code is probably nearer to HSE06's own result, since its all-electron and PAW gaps agreed within 3% in three such crystals, though no independent code has confirmed that."]}, "notes": ["Eu's 4f electrons are in the valence. Functionals often place such levels poorly, and we haven't tested B3LYP on them."], "caution": "Some of these results are doubtful; see the notes after them.", "values": {"volume_Å3_per_atom": 21.23, "density_g_per_cm3": 5.39, "formation_energy_eV_per_atom": -0.841, "band_gap_eV": 1.23, "least_direct_gap_eV": 1.53, "magnetic_order": "ferromagnetic", "net_spin_moment_μB_per_formula_unit": 7.0, "largest_atomic_spin_moment_μB": 6.89}, "structure": {"cell": {"a": 4.147, "c": 7.126}, "sites": [["Eu", "1a", 0, 0, 0], ["Zn", "2d", "1/3", "2/3", 0.3678], ["P", "2d", "1/3", "2/3", 0.7286]], "relaxed_in": "B3LYP", "starting_structure": "a calculated one from the Materials Project", "before_relaxation": {"space_group": "P-3m1", "cell": {"a": 4.064, "c": 6.911}, "sites": [["Eu", "1a", 0, 0, 0], ["Zn", "2d", "1/3", "2/3", 0.3659], ["P", "2d", "1/3", "2/3", 0.7298]]}}, "notes_on_the_results": {"notes": ["Relaxed EuZn₂P₂: space group P-3m1, 5 atoms in the primitive cell, 21.23 Å³ per atom, 5.39 g/cm³", "Neighbours: Eu has 6 P at 3.08 Å and 6 Zn at 3.55 Å [EuP₆ octahedron, angles 85 to 95°]. Zn has 4 P (3 at 2.49 and 1 at 2.57 Å), 3 Zn at 3.05 Å and 3 Eu at 3.55 Å [ZnP₄ tetrahedron, angles 106 to 113°]. P has 4 Zn (3 at 2.49 and 1 at 2.57 Å) and 3 Eu at 3.08 Å.", "Formation energy: −0.841 eV per atom, from distorted bcc Eu (space group Cmme, antiferromagnetic in the lowest state that our search found in B3LYP), hcp Zn (space group P6_3/mmc) and black P (space group Cmce; measured enthalpies usually start from red P or else from white P, which lies higher).", "Magnetism: undecided, since B3LYP can't rank its best parallel and opposed orders. The results here are for the one that is ferromagnetic, with a net moment of 7.00 μB per formula unit (μ₀M = 0.768 T). The moments within atomic spheres, whose radii are about 0.4 of each atom's shortest bond and so grow with it, are Eu 6.89 μB. r²SCAN searched the magnetic orders from seven collinear starts, and its best with opposed spins was then relaxed in B3LYP too. In B3LYP that lies 0.1 meV per Eu above parallel spins, which is too little to rank them. In r²SCAN itself, the best order with opposed spins lies 3.6 meV per Eu above parallel spins.", "B3LYP began from r²SCAN's result, and ran on a coarser k-mesh. r²SCAN makes this crystal a metal, unlike B3LYP, so it can't correct the energy for that mesh, which may leave it off by a few meV per atom.", "r²SCAN had relaxed the crystal to 19.67 Å³ per atom.", "Band gap (B3LYP): 1.23 eV, indirect, from Γ to M. Both edges belong to the majority spin. The least direct gap within one spin is 1.53 eV, at Γ. On this structure r²SCAN has no gap."]}, "run_times": {"this_calculation": ["Our DFT code, r²SCAN single point, 11 runs (spin-polarised): from 6 s (5 atoms, 375 k-points, light settings) to 20 s (5 atoms, 1,176 k-points) on 4 vCPUs (AMD EPYC), summing to 1.9 min.", "Our DFT code, r²SCAN single point, 7 runs (spin-polarised): from 6 s (10 atoms, 250 k-points, light settings) to 17 s (20 atoms, 144 k-points, light settings) on 16 vCPUs, summing to 83 s.", "Our DFT code, r²SCAN relaxation (5 atoms, 450 k-points, spin-polarised, 5 steps): 9 s on 16 vCPUs (AMD EPYC).", "Our DFT code, B3LYP single point, 3 runs (spin-polarised): from 19 s (5 atoms, 144 k-points) to 21 s (5 atoms, 196 k-points) on 16 vCPUs, summing to 61 s.", "Our DFT code, PBEsol+U single point, 4 runs (36 k-points, spin-polarised): from 5 s (5 atoms) to 7 s (10 atoms) on 4 vCPUs, summing to 23 s.", "Our DFT code, PBEsol+U search for the lowest filling of the orbitals, 2 runs (36 k-points, spin-polarised, light settings): 4 s (5 atoms) and 11 s (10 atoms) on 4 vCPUs (AMD EPYC).", "Our DFT code, B3LYP single point, 2 runs (spin-polarised): 39 s (5 atoms, 144 k-points) and 65 s (10 atoms, 72 k-points) on 16 vCPUs.", "Our DFT code, B3LYP relaxation, 2 runs (spin-polarised, 6 steps): 68 s (5 atoms, 144 k-points) and 1.8 min (10 atoms, 72 k-points) on 16 vCPUs (AMD EPYC).", "Our DFT code, r²SCAN single point with band energies, 2 runs (5 atoms, 972 k-points, spin-polarised): 11 s (bands at 238 k-points) and 14 s (bands at 823 k-points) on 16 vCPUs (AMD EPYC).", "Our DFT code, r²SCAN single point with band energies, 2 runs (5 atoms, 972 k-points, spin-polarised): 13 s (bands at 9 k-points) and 14 s (bands at 6 k-points) on 4 vCPUs (AMD EPYC).", "Our DFT code, B3LYP single point with band energies (5 atoms, 196 k-points, bands at 5 k-points, spin-polarised): 30 s on 16 vCPUs (AMD EPYC).", "Together these used 2.4 vCPU-hours."]}}